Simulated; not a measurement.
{"formula": "CaH4C4O6", "space_group": "C222_1", "property": "Raman spectrum", "method": {"name": "harmonic modes at Γ, from force constants, Born charges and Raman tensors by perturbation theory in r²SCAN, with Placzek's formula for a powder's areas at 532 nm and 300 K, off resonance", "program": "The DFT code, with our own scripts for the modes, their symmetries and their areas", "known_error": "In our tests on 40 insulators, half of 110 measured Raman lines were met within 1.4%, and nine in ten within 7%; the line of largest area was the one that is measured strongest in 8 of 10 crystals (whose spectra we took from memory), and no efficiency was set against a measured one."}, "notes": ["Strongest means of largest area. Widths aren't calculated, and a narrow line may stand taller.", "Only a few kinds of bond are examined in naming a mode's motion, so it may also stretch others.", "The remaining notes are on the crystal's structure and ground state.", "The gap in r²SCAN is typically 20 to 30% too narrow, by our tests."], "caution": "Some of these results are doubtful; see the notes after them.", "values": {"lines_allowed_by_symmetry": 87, "strongest_line_cm-1": 3253, "strongest_line_percent_of_area": 19, "strongest_line_efficiency_1e-9_per_cm_per_sr": 76, "total_efficiency_1e-9_per_cm_per_sr": 400, "lines": [{"frequency_cm-1": 58, "symmetry": "B1", "area_percent_of_strongest": "<1", "kinetic_energy_and_motion": "O 55%, C 26%, Ca 17%; shifts C₄H₄O₆ groups"}, {"frequency_cm-1": 109, "symmetry": "A", "area_percent_of_strongest": 6, "kinetic_energy_and_motion": "O 53%, Ca 24%, C 21%; shifts C₄H₄O₆ groups"}, {"frequency_cm-1": 111, "symmetry": "B2", "area_percent_of_strongest": 17, "kinetic_energy_and_motion": "O 82%; turns C₄H₄O₆ groups"}, {"frequency_cm-1": 123, "symmetry": "B1", "area_percent_of_strongest": "<1", "kinetic_energy_and_motion": "O 74%; turns C₄H₄O₆ groups"}, {"frequency_cm-1": 129, "symmetry": "B3", "area_percent_of_strongest": 7, "kinetic_energy_and_motion": "O 88%; bends C₄H₄O₆ groups"}, {"frequency_cm-1": 131, "symmetry": "B2", "area_percent_of_strongest": 4, "kinetic_energy_and_motion": "O 86%; bends C₄H₄O₆ groups"}, {"frequency_cm-1": 140, "symmetry": "A", "area_percent_of_strongest": 5, "kinetic_energy_and_motion": "O 70%, Ca 18%; bends C₄H₄O₆ groups"}, {"frequency_cm-1": 151, "symmetry": "B3", "area_percent_of_strongest": "<1", "kinetic_energy_and_motion": "O 52%, C 36%; shifts C₄H₄O₆ groups"}, {"frequency_cm-1": 157, "symmetry": "A", "area_percent_of_strongest": 11, "kinetic_energy_and_motion": "O 74%; bends C₄H₄O₆ groups"}, {"frequency_cm-1": 171, "symmetry": "B1", "area_percent_of_strongest": 2, "kinetic_energy_and_motion": "O 50%, Ca 45%"}, {"frequency_cm-1": 173, "symmetry": "B2", "area_percent_of_strongest": 5, "kinetic_energy_and_motion": "O 53%, Ca 33%"}, {"frequency_cm-1": 176, "symmetry": "B3", "area_percent_of_strongest": 5, "kinetic_energy_and_motion": "O 81%; turns C₄H₄O₆ groups"}, {"frequency_cm-1": 188, "symmetry": "A", "area_percent_of_strongest": 3, "kinetic_energy_and_motion": "O 80%; turns C₄H₄O₆ groups"}, {"frequency_cm-1": 189, "symmetry": "B1", "area_percent_of_strongest": "<1", "kinetic_energy_and_motion": "O 58%, Ca 31%"}, {"frequency_cm-1": 213, "symmetry": "B3", "area_percent_of_strongest": 5, "kinetic_energy_and_motion": "Ca 67%, O 27%"}, {"frequency_cm-1": 224, "symmetry": "A", "area_percent_of_strongest": 2, "kinetic_energy_and_motion": "O 48%, Ca 46%"}, {"frequency_cm-1": 231, "symmetry": "B2", "area_percent_of_strongest": "<1", "kinetic_energy_and_motion": "O 57%, Ca 35%"}, {"frequency_cm-1": 239, "symmetry": "B3", "area_percent_of_strongest": 1, "kinetic_energy_and_motion": "O 56%, Ca 37%"}, {"frequency_cm-1": 244, "symmetry": "B1", "area_percent_of_strongest": 7, "kinetic_energy_and_motion": "O 67%, Ca 24%"}, {"frequency_cm-1": 283, "symmetry": "B1", "area_percent_of_strongest": 2, "kinetic_energy_and_motion": "O 74%, C 20%; bends C₄H₄O₆ groups"}, {"frequency_cm-1": 292, "symmetry": "A", "area_percent_of_strongest": 13, "kinetic_energy_and_motion": "O 92%; bends C₄H₄O₆ groups"}, {"frequency_cm-1": 299, "symmetry": "B3", "area_percent_of_strongest": 2, "kinetic_energy_and_motion": "O 68%, C 22%; bends C₄H₄O₆ groups"}, {"frequency_cm-1": 310, "symmetry": "B3", "area_percent_of_strongest": 2, "kinetic_energy_and_motion": "O 44%, Ca 39%, C 16%"}, {"frequency_cm-1": 311, "symmetry": "B1", "area_percent_of_strongest": 2, "kinetic_energy_and_motion": "O 46%, Ca 39%"}, {"frequency_cm-1": 316, "symmetry": "B2", "area_percent_of_strongest": 3, "kinetic_energy_and_motion": "O 85%; bends C₄H₄O₆ groups"}, {"frequency_cm-1": 343, "symmetry": "B1", "area_percent_of_strongest": "<1", "kinetic_energy_and_motion": "C 45%, O 44%; bends C₄H₄O₆ groups"}, {"frequency_cm-1": 362, "symmetry": "B3", "area_percent_of_strongest": 2, "kinetic_energy_and_motion": "O 49%, C 38%; bends C₄H₄O₆ groups"}, {"frequency_cm-1": 395, "symmetry": "B2", "area_percent_of_strongest": "<1", "kinetic_energy_and_motion": "O 80%, C 16%; bends C₄H₄O₆ groups"}, {"frequency_cm-1": 400, "symmetry": "A", "area_percent_of_strongest": 7, "kinetic_energy_and_motion": "O 80%; bends C₄H₄O₆ groups"}, {"frequency_cm-1": 425, "symmetry": "B2", "area_percent_of_strongest": "<1", "kinetic_energy_and_motion": "O 86%; bends C₄H₄O₆ groups"}, {"frequency_cm-1": 427, "symmetry": "B1", "area_percent_of_strongest": 3, "kinetic_energy_and_motion": "O 83%; bends C₄H₄O₆ groups"}, {"frequency_cm-1": 429, "symmetry": "B3", "area_percent_of_strongest": "<1", "kinetic_energy_and_motion": "O 82%; bends C₄H₄O₆ groups"}, {"frequency_cm-1": 430, "symmetry": "A", "area_percent_of_strongest": "<1", "kinetic_energy_and_motion": "O 85%; bends C₄H₄O₆ groups"}, {"frequency_cm-1": 536, "symmetry": "B2", "area_percent_of_strongest": "<1", "kinetic_energy_and_motion": "O 76%, C 16%; bends C₄H₄O₆ groups"}, {"frequency_cm-1": 541, "symmetry": "A", "area_percent_of_strongest": 26, "kinetic_energy_and_motion": "O 76%, C 16%; bends C₄H₄O₆ groups"}, {"frequency_cm-1": 561, "symmetry": "B1", "area_percent_of_strongest": 1, "kinetic_energy_and_motion": "O 69%, C 23%; bends C₄H₄O₆ groups"}, {"frequency_cm-1": 571, "symmetry": "B3", "area_percent_of_strongest": "<1", "kinetic_energy_and_motion": "O 69%, C 24%; bends C₄H₄O₆ groups"}, {"frequency_cm-1": 653, "symmetry": "A", "area_percent_of_strongest": 9, "kinetic_energy_and_motion": "C 54%, H 31%, O 16%; bends C₄H₄O₆ groups"}, {"frequency_cm-1": 655, "symmetry": "B2", "area_percent_of_strongest": "<1", "kinetic_energy_and_motion": "C 46%, H 39%; bends C₄H₄O₆ groups"}, {"frequency_cm-1": 692, "symmetry": "B1", "area_percent_of_strongest": "<1", "kinetic_energy_and_motion": "H 83%; bends C₄H₄O₆ groups"}, {"frequency_cm-1": 700, "symmetry": "B2", "area_percent_of_strongest": "<1", "kinetic_energy_and_motion": "H 54%, C 26%, O 20%; bends C₄H₄O₆ groups"}, {"frequency_cm-1": 711, "symmetry": "A", "area_percent_of_strongest": "<1", "kinetic_energy_and_motion": "H 60%, C 22%, O 18%; bends C₄H₄O₆ groups"}, {"frequency_cm-1": 729, "symmetry": "B3", "area_percent_of_strongest": 3, "kinetic_energy_and_motion": "H 70%, O 19%; bends C₄H₄O₆ groups"}, {"frequency_cm-1": 756, "symmetry": "B1", "area_percent_of_strongest": 2, "kinetic_energy_and_motion": "C 47%, O 37%, H 16%; bends C₄H₄O₆ groups"}, {"frequency_cm-1": 764, "symmetry": "B3", "area_percent_of_strongest": 1, "kinetic_energy_and_motion": "C 44%, O 29%, H 27%; bends C₄H₄O₆ groups"}, {"frequency_cm-1": 768, "symmetry": "A", "area_percent_of_strongest": 6, "kinetic_energy_and_motion": "O 50%, C 42%; bends C₄H₄O₆ groups"}, {"frequency_cm-1": 770, "symmetry": "B2", "area_percent_of_strongest": "<1", "kinetic_energy_and_motion": "O 50%, C 41%; bends C₄H₄O₆ groups"}, {"frequency_cm-1": 814, "symmetry": "B1", "area_percent_of_strongest": "<1", "kinetic_energy_and_motion": "C 54%, O 33%; bends C₄H₄O₆ groups"}, {"frequency_cm-1": 815, "symmetry": "B3", "area_percent_of_strongest": "<1", "kinetic_energy_and_motion": "C 53%, O 33%; bends C₄H₄O₆ groups"}, {"frequency_cm-1": 955, "symmetry": "B1", "area_percent_of_strongest": 3, "kinetic_energy_and_motion": "C 52%, O 29%, H 19%; stretches C–C"}, {"frequency_cm-1": 956, "symmetry": "B2", "area_percent_of_strongest": "<1", "kinetic_energy_and_motion": "C 59%, O 35%; stretches C–C"}, {"frequency_cm-1": 960, "symmetry": "B3", "area_percent_of_strongest": "<1", "kinetic_energy_and_motion": "C 51%, O 30%, H 19%; stretches C–C"}, {"frequency_cm-1": 962, "symmetry": "A", "area_percent_of_strongest": 17, "kinetic_energy_and_motion": "C 59%, O 35%; stretches C–C"}, {"frequency_cm-1": 1034, "symmetry": "B2", "area_percent_of_strongest": 7, "kinetic_energy_and_motion": "C 83%; stretches C–C"}, {"frequency_cm-1": 1036, "symmetry": "A", "area_percent_of_strongest": 7, "kinetic_energy_and_motion": "C 84%; stretches C–C"}, {"frequency_cm-1": 1090, "symmetry": "B1", "area_percent_of_strongest": 1, "kinetic_energy_and_motion": "C 59%, O 32%; stretches C–O"}, {"frequency_cm-1": 1097, "symmetry": "B3", "area_percent_of_strongest": 2, "kinetic_energy_and_motion": "C 59%, O 31%; stretches C–O"}, {"frequency_cm-1": 1098, "symmetry": "B2", "area_percent_of_strongest": 1, "kinetic_energy_and_motion": "C 51%, O 38%; stretches C–O"}, {"frequency_cm-1": 1102, "symmetry": "A", "area_percent_of_strongest": 2, "kinetic_energy_and_motion": "C 53%, O 37%; stretches C–O"}, {"frequency_cm-1": 1233, "symmetry": "B1", "area_percent_of_strongest": 2, "kinetic_energy_and_motion": "H 80%; bends C₄H₄O₆ groups"}, {"frequency_cm-1": 1241, "symmetry": "B3", "area_percent_of_strongest": 2, "kinetic_energy_and_motion": "H 78%; bends C₄H₄O₆ groups"}, {"frequency_cm-1": 1254, "symmetry": "B2", "area_percent_of_strongest": 3, "kinetic_energy_and_motion": "H 87%; bends C₄H₄O₆ groups"}, {"frequency_cm-1": 1261, "symmetry": "A", "area_percent_of_strongest": 3, "kinetic_energy_and_motion": "H 88%; bends C₄H₄O₆ groups"}, {"frequency_cm-1": 1273, "symmetry": "B1", "area_percent_of_strongest": 1, "kinetic_energy_and_motion": "H 77%, C 15%; bends C₄H₄O₆ groups"}, {"frequency_cm-1": 1280, "symmetry": "B3", "area_percent_of_strongest": 6, "kinetic_energy_and_motion": "H 81%; bends C₄H₄O₆ groups"}, {"frequency_cm-1": 1310, "symmetry": "B2", "area_percent_of_strongest": "<1", "kinetic_energy_and_motion": "H 76%, C 19%; bends C₄H₄O₆ groups"}, {"frequency_cm-1": 1325, "symmetry": "A", "area_percent_of_strongest": 38, "kinetic_energy_and_motion": "H 72%, C 19%; bends C₄H₄O₆ groups"}, {"frequency_cm-1": 1345, "symmetry": "B1", "area_percent_of_strongest": "<1", "kinetic_energy_and_motion": "H 44%, C 31%, O 26%"}, {"frequency_cm-1": 1347, "symmetry": "B3", "area_percent_of_strongest": 4, "kinetic_energy_and_motion": "H 41%, C 33%, O 26%"}, {"frequency_cm-1": 1400, "symmetry": "A", "area_percent_of_strongest": 11, "kinetic_energy_and_motion": "H 82%; bends C₄H₄O₆ groups"}, {"frequency_cm-1": 1414, "symmetry": "B2", "area_percent_of_strongest": 1, "kinetic_energy_and_motion": "H 72%, C 16%; bends C₄H₄O₆ groups"}, {"frequency_cm-1": 1441, "symmetry": "B2", "area_percent_of_strongest": "<1", "kinetic_energy_and_motion": "C 54%, O 27%, H 18%; stretches C–O symmetrically"}, {"frequency_cm-1": 1446, "symmetry": "A", "area_percent_of_strongest": 25, "kinetic_energy_and_motion": "C 55%, O 29%, H 16%; stretches C–O symmetrically"}, {"frequency_cm-1": 1457, "symmetry": "B1", "area_percent_of_strongest": 3, "kinetic_energy_and_motion": "C 52%, H 31%, O 17%"}, {"frequency_cm-1": 1462, "symmetry": "B3", "area_percent_of_strongest": "<1", "kinetic_energy_and_motion": "C 51%, H 33%, O 16%"}, {"frequency_cm-1": 1595, "symmetry": "A", "area_percent_of_strongest": 5, "kinetic_energy_and_motion": "C 72%, O 27%; stretches C–O antisymmetrically"}, {"frequency_cm-1": 1598, "symmetry": "B3", "area_percent_of_strongest": "<1", "kinetic_energy_and_motion": "C 70%, O 26%; stretches C–O antisymmetrically"}, {"frequency_cm-1": 1598, "symmetry": "B1", "area_percent_of_strongest": "<1", "kinetic_energy_and_motion": "C 70%, O 24%; stretches C–O antisymmetrically"}, {"frequency_cm-1": 1622, "symmetry": "B2", "area_percent_of_strongest": "<1", "kinetic_energy_and_motion": "C 71%, O 27%; stretches C–O antisymmetrically"}, {"frequency_cm-1": 3020, "symmetry": "A", "area_percent_of_strongest": 69, "kinetic_energy_and_motion": "H 93%; stretches C–H"}, {"frequency_cm-1": 3022, "symmetry": "B2", "area_percent_of_strongest": 19, "kinetic_energy_and_motion": "H 93%; stretches C–H"}, {"frequency_cm-1": 3032, "symmetry": "B3", "area_percent_of_strongest": 3, "kinetic_energy_and_motion": "H 92%; stretches C–H"}, {"frequency_cm-1": 3034, "symmetry": "B1", "area_percent_of_strongest": "<1", "kinetic_energy_and_motion": "H 92%; stretches C–H"}, {"frequency_cm-1": 3252, "symmetry": "B1", "area_percent_of_strongest": 9, "kinetic_energy_and_motion": "H 93%; stretches O–H"}, {"frequency_cm-1": 3253, "symmetry": "A", "area_percent_of_strongest": 100, "kinetic_energy_and_motion": "H 93%; stretches O–H"}, {"frequency_cm-1": 3254, "symmetry": "B2", "area_percent_of_strongest": 3, "kinetic_energy_and_motion": "H 93%; stretches O–H"}, {"frequency_cm-1": 3258, "symmetry": "B3", "area_percent_of_strongest": 8, "kinetic_energy_and_motion": "H 93%; stretches O–H"}], "optical_modes_by_where_symmetry_allows_them": {"Raman": "22A", "Raman and infrared": "22B1 + 21B2 + 22B3"}, "mean_electronic_permittivity": 2.71}, "structure": {"cell": {"a": 7.64, "b": 9.894, "c": 7.206}, "sites": [["Ca", "4b", 0, 0.0883, 0.25], ["H", "8c", -0.0043, 0.3828, 0.5421], ["H", "8c", 0.1597, 0.4502, 0.2614], ["C", "8c", 0.0681, 0.3623, 0.6702], ["C", "8c", 0.1571, 0.2253, 0.6462], ["O", "8c", 0.0679, 0.1323, 0.5738], ["O", "8c", 0.1873, 0.2856, 0.2021], ["O", "8c", 0.2002, 0.4588, 0.7019]], "relaxed_in": "r²SCAN", "starting_structure": "a measured one from the Crystallography Open Database"}, "ground_state": {"method": "r²SCAN", "program": "dft", "energy_above_hull_meV_per_atom": 137, "magnetic_order": "none"}, "notes_on_the_results": {"notes": ["The line at 3020 cm⁻¹ is 69% as strong as the strongest, so the calculation's error could make them change places.", "In the vibration at 3253 cm⁻¹, with the largest move of an atom taken as 0.1 Å, the first-order changes of length include +0.11 Å for O–H (0.99 Å long).", "For the three strongest lines, the sites with at least 15% of the kinetic energy are: H2 (93%) in the A line at 3253 cm⁻¹; H1 (93%) in the A line at 3020 cm⁻¹; H1 (50%) and H2 (21%) in the A line at 1325 cm⁻¹. An element's sites are numbered in the structure's order.", "Polar modes are given at their transverse frequencies, with only the Raman area that is scattered within about 15 cm⁻¹ of those. Their longitudinal and oblique waves scatter at other frequencies, up to 3321 cm⁻¹, and are left out of the lines, the total and the shares.", "A separate calculation of its harmonic spectrum, by frozen waves, found no imaginary mode at its own wavevectors."]}, "run_times": {"this_property": ["r²SCAN DFPT Γ-point phonons, permittivity and Born charges with their ground state (30 atoms, 36 k-points, further k-points of its own for the field's response): 97 s on 16 vCPUs (Intel Xeon).", "r²SCAN DFPT Raman tensors and χ⁽²⁾ with their ground state (30 atoms, 3×3×3 k-mesh, further k-points of its own for the field's response): 48 s on 16 vCPUs (Intel Xeon).", "Together these used 39 vCPU-minutes."]}}